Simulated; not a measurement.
{"formula": "NaGeCl3", "space_group": "P2_1/c", "property": "relaxed structure and formation energy", "method": {"name": "r²SCAN+rVV10", "program": "dft", "known_error": "On layered crystals in our tests, it missed measured formation enthalpies by 0.08 eV per atom and volumes by 1.9% on average. Its competing phases and elements may have used any of our builds. Put on one zero, their energies agreed within 0.13 meV per atom in nine of ten, but about one magnetic run in fifty ended in another state."}, "notes": ["The hull is built from a list of measured and predicted phases of these elements, in the same method. Most of those were relaxed by a learned potential and then loosely by DFT, which in a few left the potential's cell as it was.", "A label such as Cl1 counts that element's sites, in the structure's order.", "The formation energy is relative to bcc Na, diamond Ge and Cl₂ molecules.", "The gap of a halide in r²SCAN+rVV10 is typically 25 to 35% too narrow, by our tests."], "structure": {"cell": {"a": 8.008, "b": 5.548, "c": 12.704, "beta": 105.01}, "sites": [["Na", "4e", 0.0994, 0.0629, 0.162], ["Ge", "4e", 0.3826, -0.0281, 0.8455], ["Cl", "4e", 0.1256, 0.5604, 0.1983], ["Cl", "4e", 0.2225, -0.0343, 0.9799], ["Cl", "4e", 0.3887, 0.1062, 0.334]], "relaxed_in": "r²SCAN+rVV10", "before_relaxation": {"source": "a calculated one from the Alexandria database", "space_group": "P2_1/c", "cell": {"a": 8.435, "b": 5.688, "c": 13.277, "beta": 103.73}, "sites": [["Na", "4e", 0.0974, 0.029, 0.1609], ["Ge", "4e", 0.3684, 0.0139, 0.8452], ["Cl", "4e", 0.1286, 0.53, 0.2046], ["Cl", "4e", 0.2109, 0.0326, 0.9744], ["Cl", "4e", 0.3821, 0.0753, 0.3193]]}}, "values": {"formation_energy_eV_per_atom": -1.408, "energy_above_hull_meV_per_atom": 28, "cohesive_energy_eV_per_atom": 3.23, "band_gap_eV": 3.71, "gap_is_direct": false, "least_direct_gap_eV": 3.81, "density_g_per_cm3": 2.46, "volume_Å3_per_atom": 27.26, "magnetic_order": "none", "dimensions_of_bonding": 2, "is_polar": false, "nearest_neighbours_Å": {"Ge–Cl": 2.35, "Na–Cl": 2.74}, "neighbours": {"Na": "6 Cl at 2.74 to 2.84 Å [NaCl₆ octahedron, angles 77 to 107°]", "Ge": "3 Cl (1 at 2.35, 1 at 2.39 and 1 at 2.40 Å) [GeCl₃ trigonal pyramid]", "Cl1": "1 Ge at 2.40 Å and 3 Na (1 at 2.80, 1 at 2.83 and 1 at 2.84 Å)", "Cl2": "1 Ge at 2.39 Å and 2 Na at 2.74 and 2.79 Å", "Cl3": "1 Ge at 2.35 Å and 1 Na at 2.75 Å"}, "shortest_distances_of_other_pairs_Å": {"Na–Ge": 3.81, "Ge–Ge": 3.9}, "lowest_mixture_of_other_formulas": [{"formula": "GeCl4", "space_group": "P2_1/c", "share_of_atoms": 0.5, "formation_energy_eV_per_atom": -1.155, "structure_is_from": "the Materials Project"}, {"formula": "NaCl", "space_group": "Fm-3m", "share_of_atoms": 0.4, "formation_energy_eV_per_atom": -2.147, "structure_is_from": "the Materials Project"}, {"formula": "Ge", "share_of_atoms": 0.1}], "energy_above_that_mixture_meV_per_atom": 28}, "notes_on_the_results": {"notes": ["DFT reaches this structure both by itself and after a learned potential has taken the relaxation's first steps. No distortion of lower symmetry was looked for, except any that an order of spins or orbitals brings, so the crystal may be unstable against one.", "Through its 6 Cl, Na shares edges with 3 Na and 2 Ge, and corners with 2 Na (Na–Cl–Na 161°) and 2 Ge. Through its 3 Cl, Ge shares edges with 2 Na, and corners with 2 Na.", "The strongest bonds, judged by their lengths, form layers, and the shortest contact between those is Ge–Cl at 3.30 Å.", "Another structure of this formula, one built by analogy with a form of KGeCl₃, in space group R3c, lies 4 meV per atom below the crystal, which counts as a tie, and its volume is about 2% larger.", "No moments survive from a start with parallel spins.", "The band gap is indirect, from a point near k = (0.5, 0.49, −0.03) to a point near k = (0.04, 0.49, 0.24). The least direct gap lies at a point near k = (0.4, 0.5, −0.6). Here k is in the reciprocal axes of the conventional cell."]}, "run_times": {"relaxation_and_ground_state": ["The learned potential PET-MAD, first guess at the structure, which DFT may not use (20 atoms): 12 s on 4 vCPUs (AMD EPYC).", "r²SCAN+rVV10 single point, 2 runs (20 atoms, 18 k-points, spin-polarised): 10 to 20 s each on 16 vCPUs (AMD EPYC).", "r²SCAN+rVV10 relaxation, 4 runs (20 atoms): from 5 s (12 k-points, 2 steps) to 17 s (80 k-points, 2 steps) on 16 vCPUs, summing to 47 s.", "r²SCAN+rVV10 single point with band energies, 6 runs (20 atoms, 18 k-points): from 11 s (bands at 20 k-points) to 25 s (bands at 40 k-points) on 16 vCPUs, summing to 1.8 min.", "Together these used 50 vCPU-minutes."]}}